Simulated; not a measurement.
{"formula": "Bi3B7O12", "space_group": "P-1", "property": "effective masses", "method": {"name": "r²SCAN without spin–orbit coupling or phonons, as the bare bands' conductivity masses, averaged over each edge's carriers at 300 K", "program": "The DFT code and BoltzTraP2 26.3.1"}, "notes": ["A carrier's mass is the harmonic mean over directions.", "The distance to the next band is the least at one k-point, among the states within 0.1 eV of the edge.", "Spin–orbit coupling on its heavy atoms can change the masses markedly.", "Values are capped at 50 mₑ. A heavier mass is only rough, and the interpolation's noise can make it far too light.", "Coordinates of k are in the reciprocal axes of the conventional cell.", "The remaining notes are on the crystal's structure and ground state.", "The ground state's band edges weren't searched for again with spin–orbit coupling, so its gap with that may be too wide. The ground state's two gaps alone don't show whether spin–orbit coupling has inverted the bands.", "With spin–orbit coupling a gap in r²SCAN is usually too narrow, unless the bands are inverted, so it needn't be nearer the real one than the gap without."], "caution": "Some of these results are doubtful; see the notes after them.", "values": {"electron_mass_mₑ": 0.8, "electron_masses_by_direction_mₑ": {"at 7° from b": 0.57, "at 18° from [10−1]": 0.87, "at 10° from [101]": 1.2}, "electron_density_of_states_mass_mₑ": 0.78, "effective_density_of_conduction_states_at_300_K_per_cm3": 1.7e+19, "conduction_bottom_at": "zone-boundary point k = (0.5, 0, −0.5)", "distance_to_the_next_conduction_band_eV": 0.87, "hole_mass_mₑ": 1.1, "hole_masses_by_direction_mₑ": {"at 6° from b": 0.42, "at 13° from the normal to the bc plane": 3.9, "at 3° from the normal to the ab plane": "over 50"}, "hole_density_of_states_mass_mₑ": 2.7, "effective_density_of_valence_states_at_300_K_per_cm3": 1.1e+20, "valence_top_at": "zone-boundary point k = (0, 0.5, −0.5)", "distance_to_the_next_valence_band_eV": 0.57}, "structure": {"cell": {"a": 6.963, "b": 9.185, "c": 9.369, "alpha": 96.54, "beta": 104.03, "gamma": 98.04}, "sites": [["Bi", "2i", 0.0163, 0.3427, 0.0107], ["Bi", "2i", 0.1311, 0.053, 0.1821], ["Bi", "2i", 0.3312, 0.7827, 0.2559], ["B", "2i", 0.1377, 0.7134, 0.5123], ["B", "2i", 0.1441, 0.2498, 0.7], ["B", "2i", 0.206, 0.3106, 0.4651], ["B", "2i", 0.2952, 0.5267, 0.7993], ["B", "2i", 0.3176, 0.0646, 0.8604], ["B", "2i", 0.4114, 0.8033, 0.9001], ["B", "2i", 0.4932, 0.6767, 0.6711], ["O", "2i", 0.0064, 0.3365, 0.4182], ["O", "2i", 0.0714, 0.7621, 0.3757], ["O", "2i", 0.1583, 0.1182, 0.7757], ["O", "2i", 0.1986, 0.3889, 0.8155], ["O", "2i", 0.2589, 0.2498, 0.593], ["O", "2i", 0.2704, 0.6559, 0.8815], ["O", "2i", 0.2889, 0.916, 0.8596], ["O", "2i", 0.3255, 0.3382, 0.375], ["O", "2i", 0.3382, 0.7233, 0.5567], ["O", "2i", 0.4144, 0.5348, 0.707], ["O", "2i", 0.447, 0.2099, 0.1888], ["O", "2i", 0.4845, 0.1664, 0.9382]], "relaxed_in": "r²SCAN", "starting_structure": "a calculated one from the Alexandria database"}, "ground_state": {"method": "r²SCAN", "program": "dft", "energy_above_hull_meV_per_atom": 89, "magnetic_order": "none"}, "notes_on_the_results": {"notes": ["Holes, whose edge lies at the zone-boundary point k = (0, 0.5, −0.5): 0.42 mₑ at 6° from b, 3.91 at 13° from the normal to the bc plane and 56 at 3° from the normal to the ab plane, with a harmonic mean of 1.13. Their density-of-states mass, with all bands and valleys, is 2.73 mₑ. At the edge's own wavevector, the next band lies 0.76 eV lower. Among the states within 0.1 eV of the edge, that vertical distance falls to about 0.57 eV.", "The remaining notes are on the crystal's structure and ground state.", "At its size, the gap in r²SCAN is typically 20 to 40% too narrow, by our tests, and can be under half the real one."], "on_the_method": {"known_error": "Spin–orbit coupling takes much of this crystal's gap, so these masses can be far off, which our tests don't cover."}}, "run_times": {"this_property": ["r²SCAN single point with band energies, 6 runs (44 atoms, 45 k-points): from 46 s (bands at 50 k-points) to 1.9 min (bands at 320 k-points) on 16 vCPUs (Intel Xeon), summing to 7.9 min.", "BoltzTraP2, band interpolation and Boltzmann transport (44 atoms, 2 bands, 707 irreducible k-points): 20 s on 4 vCPUs (AMD EPYC).", "Together these used 2.1 vCPU-hours."]}}